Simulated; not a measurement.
{"formula": "C28H28CoN2O12", "space_group": "P-1", "property": "effective masses", "method": {"name": "r²SCAN+rVV10 without spin–orbit coupling or phonons, as the bare bands' conductivity masses, averaged over each edge's carriers at 300 K", "program": "The DFT code and BoltzTraP2 26.3.1", "known_error": "We have no test on magnets or on bands as narrow as its electrons' and holes', whose masses depend strongly on the functional, and whose real carriers often hop as small polarons."}, "notes": ["A carrier's mass is the harmonic mean over directions.", "The distance to the next band is the least at one k-point, among the states within 0.1 eV of the edge.", "A density-of-states mass is that of one band with both spins which would hold as many carriers.", "The moments are held in their order, which a real crystal may have lost at 300 K. Another order, even of nearly the same energy, can halve or double a heavy mass.", "Values are capped at 50 mₑ. A heavier mass is only rough, and the interpolation's noise can make it far too light.", "Coordinates of k are in the reciprocal axes of the conventional cell.", "The remaining notes are on the crystal's structure and ground state.", "Without a U, the gap in r²SCAN+rVV10 of a compound with moments on an open d shell can be several times too narrow.", "r²SCAN+rVV10 can choose the wrong magnetic order, or give one to a crystal that really has none."], "caution": "Some of these results are doubtful; see the notes after them.", "values": {"electron_mass_mₑ": 9.9, "electron_masses_by_direction_mₑ": {"at 10° from [110]": 4.6, "at 9° from [1−10]": 19, "at 8° from the normal to the ab plane": 32}, "electron_density_of_states_mass_mₑ": 6.8, "effective_density_of_conduction_states_at_300_K_per_cm3": 4.5e+20, "conduction_bottom_at": "zone-boundary point k = (0, 0.5, 0)", "distance_to_the_next_conduction_band_of_its_spin_eV": 0.06, "distance_to_the_conduction_bottom_of_the_other_spin_eV": 0.0, "hole_mass_mₑ": "over 50", "hole_masses_by_direction_mₑ": {"at 14° from [11−1]": "over 50", "at 11° from [1−1−1]": "over 50", "at 23° from [101]": "over 50"}, "hole_density_of_states_mass_mₑ": 13, "effective_density_of_valence_states_at_300_K_per_cm3": 1.1e+21, "valence_top_at": "zone-boundary point k = (0, 0.5, 0)", "distance_to_the_next_valence_band_of_its_spin_eV": 0.1, "distance_to_the_valence_top_of_the_other_spin_eV": 0.79}, "structure": {"cell": {"a": 7.37, "b": 7.73, "c": 10.75, "alpha": 89.87, "beta": 82.28, "gamma": 85.03}, "sites": [["N", "2i", 0.4701, 0.7605, 0.1957], ["H", "2i", 0.0081, 0.8609, 0.7937], ["H", "2i", 0.0658, 0.6196, 0.1044], ["H", "2i", 0.0833, 0.1522, 0.4823], ["H", "2i", 0.0989, 0.4186, 0.1027], ["H", "2i", 0.1439, 0.7481, 0.8676], ["H", "2i", 0.1918, 0.3786, 0.3371], ["H", "2i", 0.1996, 0.4495, 0.7934], ["H", "2i", 0.2703, 0.8902, 0.5313], ["H", "2i", 0.3091, 0.6752, 0.6509], ["H", "2i", 0.349, 0.2171, 0.9684], ["H", "2i", 0.4051, 0.5112, 0.2314], ["H", "2i", 0.4195, 0.1033, 0.3866], ["H", "2i", 0.441, 0.4205, 0.9477], ["H", "2i", 0.4536, -0.0104, 0.8314], ["Co", "1a", 0, 0, 0], ["C", "2i", 0.0792, 0.1393, 0.7342], ["C", "2i", 0.1359, 0.2658, 0.5185], ["C", "2i", 0.1371, 0.2832, 0.6477], ["C", "2i", 0.1987, 0.3932, 0.4368], ["C", "2i", 0.1971, 0.434, 0.6935], ["C", "2i", 0.2588, 0.562, 0.6122], ["C", "2i", 0.2621, 0.543, 0.4825], ["C", "2i", 0.331, 0.6788, 0.3973], ["C", "2i", 0.3335, 0.8503, 0.4376], ["C", "2i", 0.3764, 0.7867, 0.9848], ["C", "2i", 0.4002, 0.639, 0.2729], ["C", "2i", 0.4132, 0.9708, 0.3569], ["C", "2i", 0.4814, 0.9235, 0.2355], ["C", "2i", 0.4734, 0.2812, 0.9371], ["O", "2i", 0.0126, 0.7907, 0.8725], ["O", "2i", 0.0378, 0.0026, 0.6862], ["O", "2i", 0.0798, 0.1648, 0.8513], ["O", "2i", 0.1617, 0.5244, 0.0911], ["O", "2i", 0.269, 0.9132, 0.0309], ["O", "2i", 0.3786, 0.7162, 0.8798]], "relaxed_in": "r²SCAN+rVV10", "starting_structure": "a measured one from the Crystallography Open Database"}, "ground_state": {"method": "r²SCAN+rVV10", "program": "dft", "energy_above_hull_meV_per_atom": 163, "magnetic_order": "ferromagnetic", "kind_of_order_is_decided_in_this_method": false}, "notes_on_the_results": {"notes": ["Holes, whose edge lies at the zone-boundary point k = (0, 0.5, 0): 93 mₑ at 14° from [11−1], 390 at 11° from [1−1−1] and 1800 at 23° from [101], with a harmonic mean of 220. Their density-of-states mass, that of one band with both spins which would hold as many carriers as all their valleys do, is 12.6 mₑ. At the edge's own wavevector, the next band of its spin lies 0.13 eV lower. Among the states within 0.1 eV of the edge, that vertical distance falls to about 0.10 eV. The other spin's edge lies about 0.79 eV lower.", "The gap of these bands, 1.40 eV, is well under HSE06's, 3.25, but HSE06 can overstate the gaps of such compounds, so either may be the nearer.", "The remaining notes are on the crystal's structure and ground state.", "Its volume ends 5% smaller than in the measured structure from which it began. The calculation leaves out thermal and zero-point expansion.", "The magnetic order is undecided, since the lowest states are too close to rank with confidence. The spins lie 7.4 Å or more apart and hardly couple, so they would be paramagnetic at all but the lowest temperatures."]}, "run_times": {"this_property": ["r²SCAN+rVV10 single point with band energies, 4 runs (71 atoms, 90 k-points, spin-polarised): from 97 s (bands at 46 k-points) to 3.9 min (bands at 320 k-points) on 16 vCPUs (AMD EPYC), summing to 12 min.", "BoltzTraP2, band interpolation and Boltzmann transport (71 atoms, 9 bands, 297 irreducible k-points): 4 s on 4 vCPUs (AMD EPYC).", "Together these used 3.2 vCPU-hours."]}}